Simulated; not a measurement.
{"formula": "CaSiN2", "space_group": "Pbca", "property": "relaxed structure and ground state", "method": {"name": "BLYP", "program": "dft", "in_general": "The crystal is relaxed with density functional theory in a plane-wave PAW code, using BLYP, a GGA functional, with spin. DFT starts from a learned potential's guess (PET-MAD or PET-OMat) where that lies near the starting structure, and from the starting structure too where the guess goes far. A few collinear magnetic orders are tried wherever a moment survives, and the relaxation keeps the starting symmetry unless such an order lowers it. All this is at 0 K, for perfectly ordered crystals, without zero-point energy, spin–orbit coupling, a Hubbard U or long-range dispersion forces."}, "values": {"volume_Å3_per_atom": 12.65, "density_g_per_cm3": 3.16, "formation_energy_eV_per_atom": -1.188, "band_gap_eV": 3.44, "least_direct_gap_eV": 3.47, "magnetic_order": "none"}, "structure": {"cell": {"a": 5.229, "b": 10.397, "c": 14.886}, "sites": [["Ca", "8c", 0.1571, 0.2282, 0.1886], ["Ca", "8c", 0.238, 0.5023, 0.5648], ["Si", "8c", 0.187, 0.2294, 0.4376], ["Si", "8c", 0.2205, 0.5175, 0.8122], ["N", "8c", 0.0987, 0.5214, 0.2162], ["N", "8c", 0.1449, 0.728, 0.0369], ["N", "8c", 0.203, 0.572, 0.4096], ["N", "8c", 0.2382, 0.1803, 0.8389]], "relaxed_in": "BLYP", "starting_structure": "a measured one from the Crystallography Open Database", "before_relaxation": {"space_group": "Pbca", "cell": {"a": 5.123, "b": 10.207, "c": 14.823}, "sites": [["Ca", "8c", 0.1538, 0.2259, 0.1876], ["Ca", "8c", 0.2414, 0.5097, 0.565], ["Si", "8c", 0.1828, 0.23, 0.4372], ["Si", "8c", 0.2265, 0.5166, 0.8121], ["N", "8c", 0.0949, 0.5226, 0.2155], ["N", "8c", 0.1495, 0.7239, 0.0354], ["N", "8c", 0.1972, 0.5732, 0.409], ["N", "8c", 0.2238, 0.1798, 0.8382]]}}, "measured": ["Measured at 150 K: a = 5.123 Å, b = 10.207 Å and c = 14.823 Å (Gál et al., Inorganic Chemistry, 2004; COD 4311197). The relaxed volume is 4.4% larger. In the measured cell, the relaxed fractional coordinates put every atom within 0.08 Å of its measured place."], "notes_on_the_results": {"notes": ["Relaxed CaSiN₂: space group Pbca, 64 atoms in the primitive cell, 12.65 Å³ per atom, 3.16 g/cm³", "Neighbours: Ca1 has 8 N (4 at 2.42 to 2.53 and 4 at 2.88 to 3.21 Å), 3 Ca (1 at 3.05 and 2 at 3.19 Å) and 2 Si at 3.09 and 3.17 Å [2 more N at 3.74 Å]. Ca2 has 6 N (4 at 2.42 to 2.51 and 2 at 2.88 to 3.05 Å), 1 Ca at 3.05 Å and 2 Si at 3.05 and 3.12 Å [2 more N at 3.42 to 3.51 Å]. Si1 and Si2 have 4 N at 1.75 to 1.78 Å [SiN₄ tetrahedron, angles 104 to 119°]. N1 and N3 have 2 Si at 1.76 to 1.78 Å (127 to 130° apart) and 4 Ca (2 at 2.42 to 2.53 and 2 at 2.88 to 3.09 Å). N2 and N4 have 2 Si at 1.75 to 1.78 Å (131 to 136° apart) and 3 Ca (2 at 2.42 to 2.51 and 1 at 2.88 to 3.21 Å). The shortest Si–Si distance is 3.18 Å.", "Formation energy: −1.188 eV per atom, from fcc Ca (space group Fm-3m), Si (space group Fd-3m) and N₂ molecules.", "Magnetism: no moments survive from a start with parallel spins.", "Band gap (BLYP): 3.44 eV, indirect, from a point near k = (0.23, 0, 0) to Γ. At their nearest, the two edges' k-points lie 0.27 Å⁻¹ apart. The least direct gap is 3.47 eV, at Γ. Here k is in the reciprocal axes of the conventional cell."]}, "run_times": {"this_calculation": ["The learned potential PET-MAD, first guess at the structure, which DFT may not use (64 atoms): 13 s on 4 vCPUs (Intel Xeon).", "BLYP single point, 2 runs (64 atoms): 16 s (16 k-points, spin-polarised) and 23 s (48 k-points) on 16 vCPUs (AMD EPYC).", "BLYP relaxation (64 atoms, 16 k-points, 6 steps): 47 s on 16 vCPUs (Intel Xeon).", "BLYP single point with band energies, 3 runs (64 atoms, 16 k-points): from 10 s (bands at 7 k-points) to 30 s (bands at 37 k-points) on 16 vCPUs (AMD EPYC), summing to 57 s.", "Together these used 39 vCPU-minutes."]}}